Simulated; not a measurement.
{"formula": "HgCdTe2", "space_group": "Pmn2_1", "property": "point defect", "of": {"defect": "Mn on Cd's site"}, "method": {"name": "HSE06 supercell at one k-point, with the atoms held where r²SCAN+rVV10 left them after a search in PBEsol, and corrected for its size", "program": "VASP 6.6.1, with our DFT code for the band gap and the permittivities, and pydefect 0.10.1 for the correction", "known_error": "Twelve levels of V to Ni in five semiconductors, none an oxide or halide, lay 0.2 eV too near the valence band on average and up to 0.75."}, "notes": ["Where Mn has a partly filled d or f shell, its levels are less sure, since its structures and spins come from semilocal functionals, and a hybrid too can misplace such a shell.", "Only the nearest neighbours are listed, so longer bonds may be left out.", "The remaining notes are on the crystal's structure and ground state.", "The ground state's two gaps alone don't show whether spin–orbit coupling has inverted the bands.", "With spin–orbit coupling a gap in r²SCAN+rVV10 is usually too narrow, unless the bands are inverted, so it needn't be nearer the real one than the gap without."], "caution": "Some of these results are doubtful; see the notes after them.", "values": {"host_band_gap_eV": 0.72, "stable_charges": [0], "transition_levels": []}, "structure": {"cell": {"a": 4.604, "b": 7.965, "c": 7.568}, "sites": [["Hg", "2a", 0, 0.0829, 0], ["Cd", "2a", 0, 0.4177, 0.4997], ["Te", "2a", 0, 0.0841, 0.3739], ["Te", "2a", 0, 0.4173, 0.8729]], "relaxed_in": "r²SCAN+rVV10", "starting_structure": "a calculated one from the Alexandria database"}, "ground_state": {"method": "r²SCAN+rVV10", "program": "our DFT code", "energy_above_hull_meV_per_atom": 9, "magnetic_order": "none"}, "notes_on_the_results": {"notes": ["Charges from +3 to −1 were calculated, in a supercell of 48 atoms whose images lie 11.0 Å apart. There, at one mean-value k-point, away from Γ, VASP relaxed 28 defect structures with PBEsol, and then, with r²SCAN+rVV10, the best at each charge that the defect held. A relaxation stops, often at its first step in the second functional, once it is predicted to gain under 4 meV more in the first or 8 meV in the second, and that gain is counted. One that runs out of steps may have up to 50 meV left. The size correction (after Kumagai and Oba) uses a static permittivity of 13.5 to 14.5 by axis, from our DFT code's perturbation theory with r²SCAN. That functional gives this crystal a direct gap of only 0.34 eV, so the permittivity is a rough one, from a coarse k-mesh that avoids the points of high symmetry.", "VASP then ran HSE06 on three of the defect's structures and on the perfect cell, with the atoms held. Those are the states that were stable in r²SCAN or might become so, with any other spin that lay lowest in PBEsol but that neither of the two could hold, and the hybrid hasn't tested any other charge. The valence-band top is the perfect cell's highest level, moved by r²SCAN's step from its k-point to the true top, and the gap of 0.7 eV is HSE06's by our DFT code. These values leave out spin–orbit coupling, which narrows the ground state's gap by 0.23 eV.", "The defect is neutral at every Fermi level, with no level found in the gap. No positive state was found to be stable in the gap. No negative state was found to be stable in the gap.", "Counting from the valence-band top, the study from r²SCAN+rVV10's energies, in the same gap, has no level in the gap.", "At a charge of 0, with five unpaired electrons and 97% of the atoms' spin on one Mn, it has 4 Te at 2.73 Å, where Cd had 4 Te at 2.82 Å.", "In HSE06 some of the charge is in a band at a charge of +3 and +2, so those are left out.", "Another form of this crystal is 5 meV per atom lower, so this one may be unstable to a distortion that this supercell can't hold.", "The remaining notes are on the crystal's structure and ground state.", "In r²SCAN+rVV10, a gap as narrow as this crystal's is often half the real one, or less."]}, "run_times": {"this_property": ["Our DFT code, r²SCAN single point, 2 runs (8 atoms): 10 s (45 k-points) and 20 s (144 k-points) on 4 vCPUs.", "Our DFT code, r²SCAN single point with band energies (8 atoms, 90 k-points, bands at 111 k-points): 14 s on 16 vCPUs (AMD EPYC).", "Our DFT code, r²SCAN single point with band energies, 2 runs (8 atoms, 90 k-points, bands at 4 k-points): 15 to 18 s each on 4 vCPUs (AMD EPYC).", "Our DFT code, HSE06 single point (8 atoms, 54 k-points): 1.8 min on 16 vCPUs (AMD EPYC).", "Our DFT code, r²SCAN single point with band energies (8 atoms, 72 k-points, bands at 4 k-points): 15 s on 4 vCPUs (AMD EPYC).", "Our DFT code, r²SCAN DFPT permittivity and Born charges with their ground state (8 atoms, 45 k-points): 3.0 min on 16 vCPUs (AMD EPYC).", "Our DFT code, r²SCAN DFPT Γ-point phonons with their ground state (8 atoms, 45 k-points): 15 min on 16 vCPUs (AMD EPYC).", "pydefect, finite-size charge corrections, 32 runs: 2 to 3 s each on 4 vCPUs, summing to 80 s.", "Its runs, timed or not, include those on the perfect crystal, and the semilocal search for the defect's structures."]}}